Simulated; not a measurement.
{"formula": "Ba3Sn2", "space_group": "P4_32_12", "property": "infrared spectrum", "method": {"name": "r²SCAN, from the harmonic vibrations at Γ and the Born charges", "program": "dft", "known_error": "In our tests of r²SCAN on 200 measured infrared and Raman lines of 41 crystals, half of the frequencies were within 1.6% and nine in ten within 7%, soft ones worst, but no intensity was compared with a measurement."}, "notes": ["By symmetry, the optical modes are 7A1 + 8B1 + 7B2, seen in Raman spectra alone; 7A2, seen in infrared spectra alone; and 14E, seen in both Raman and infrared spectra.", "The lines are at their harmonic, transverse frequencies. Stability away from Γ wasn't calculated. Intensities are areas, averaged over directions and for a mole of the formula as it's written. A relative one has the largest as 100, and is null where symmetry forbids the line. Brackets give the direction of the field that is absorbed. Only the main shares of the kinetic energy are given.", "The values leave out spin–orbit coupling."], "caution": "Some of these results are doubtful; see the notes after them.", "structure": {"cell": {"a": 6.68, "c": 18.021}, "sites": [["Ba", "4a", 0.1765, 0.1765, 0], ["Ba", "8b", 0.0834, 0.3411, 0.386], ["Sn", "8b", 0.0851, 0.1723, 0.7974]], "relaxed_in": "r²SCAN", "starting_structure": "a calculated one from the Materials Project"}, "values": {"infrared_active_lines": 21, "strongest_line_cm-1": 92, "its_intensity_km_per_mol": 180, "total_intensity_km_per_mol": 718, "highest_polar_longitudinal_frequency_cm-1": 142, "lines": [{"frequency_cm-1": 29, "symmetry": "A2 (∥ c)", "relative_intensity": 2, "raman_active": false, "kinetic_energy": "Ba 61%, Sn 39%"}, {"frequency_cm-1": 32, "symmetry": "B2", "relative_intensity": null, "raman_active": true, "kinetic_energy": "Ba 59%, Sn 41%"}, {"frequency_cm-1": 35, "symmetry": "B1", "relative_intensity": null, "raman_active": true, "kinetic_energy": "Ba 75%, Sn 25%"}, {"frequency_cm-1": 35, "symmetry": "A1", "relative_intensity": null, "raman_active": true, "kinetic_energy": "Ba 82%, Sn 18%"}, {"frequency_cm-1": 49, "symmetry": "E (⊥ c)", "relative_intensity": 1, "raman_active": true, "kinetic_energy": "Ba 93%"}, {"frequency_cm-1": 51, "symmetry": "E (⊥ c)", "relative_intensity": 25, "raman_active": true, "kinetic_energy": "Ba 84%, Sn 16%"}, {"frequency_cm-1": 52, "symmetry": "B1", "relative_intensity": null, "raman_active": true, "kinetic_energy": "Ba 97%"}, {"frequency_cm-1": 54, "symmetry": "E (⊥ c)", "relative_intensity": 4, "raman_active": true, "kinetic_energy": "Ba 73%, Sn 27%"}, {"frequency_cm-1": 54, "symmetry": "A2 (∥ c)", "relative_intensity": 0, "raman_active": false, "kinetic_energy": "Ba 83%, Sn 17%"}, {"frequency_cm-1": 56, "symmetry": "A1", "relative_intensity": null, "raman_active": true, "kinetic_energy": "Ba 87%"}, {"frequency_cm-1": 59, "symmetry": "B1", "relative_intensity": null, "raman_active": true, "kinetic_energy": "Ba 69%, Sn 31%"}, {"frequency_cm-1": 60, "symmetry": "E (⊥ c)", "relative_intensity": 0, "raman_active": true, "kinetic_energy": "Sn 63%, Ba 37%"}, {"frequency_cm-1": 61, "symmetry": "B1", "relative_intensity": null, "raman_active": true, "kinetic_energy": "Ba 67%, Sn 33%"}, {"frequency_cm-1": 63, "symmetry": "B2", "relative_intensity": null, "raman_active": true, "kinetic_energy": "Ba 91%"}, {"frequency_cm-1": 63, "symmetry": "E (⊥ c)", "relative_intensity": 0, "raman_active": true, "kinetic_energy": "Ba 85%"}, {"frequency_cm-1": 67, "symmetry": "A1", "relative_intensity": null, "raman_active": true, "kinetic_energy": "Ba 79%, Sn 21%"}, {"frequency_cm-1": 69, "symmetry": "A2 (∥ c)", "relative_intensity": 17, "raman_active": false, "kinetic_energy": "Sn 60%, Ba 40%"}, {"frequency_cm-1": 70, "symmetry": "E (⊥ c)", "relative_intensity": 0, "raman_active": true, "kinetic_energy": "Ba 67%, Sn 33%"}, {"frequency_cm-1": 70, "symmetry": "B1", "relative_intensity": null, "raman_active": true, "kinetic_energy": "Ba 60%, Sn 40%"}, {"frequency_cm-1": 71, "symmetry": "A1", "relative_intensity": null, "raman_active": true, "kinetic_energy": "Ba 55%, Sn 45%"}, {"frequency_cm-1": 72, "symmetry": "E (⊥ c)", "relative_intensity": 0, "raman_active": true, "kinetic_energy": "Ba 58%, Sn 42%"}, {"frequency_cm-1": 75, "symmetry": "B2", "relative_intensity": null, "raman_active": true, "kinetic_energy": "Sn 80%, Ba 20%"}, {"frequency_cm-1": 77, "symmetry": "E (⊥ c)", "relative_intensity": 95, "raman_active": true, "kinetic_energy": "Sn 55%, Ba 45%"}, {"frequency_cm-1": 82, "symmetry": "E (⊥ c)", "relative_intensity": 3, "raman_active": true, "kinetic_energy": "Ba 84%, Sn 16%"}, {"frequency_cm-1": 82, "symmetry": "B2", "relative_intensity": null, "raman_active": true, "kinetic_energy": "Ba 85%"}, {"frequency_cm-1": 82, "symmetry": "A1", "relative_intensity": null, "raman_active": true, "kinetic_energy": "Sn 69%, Ba 31%"}, {"frequency_cm-1": 82, "symmetry": "A2 (∥ c)", "relative_intensity": 3, "raman_active": false, "kinetic_energy": "Ba 72%, Sn 28%"}, {"frequency_cm-1": 85, "symmetry": "B1", "relative_intensity": null, "raman_active": true, "kinetic_energy": "Ba 59%, Sn 41%"}, {"frequency_cm-1": 85, "symmetry": "A2 (∥ c)", "relative_intensity": 7, "raman_active": false, "kinetic_energy": "Ba 85%"}, {"frequency_cm-1": 85, "symmetry": "E (⊥ c)", "relative_intensity": 12, "raman_active": true, "kinetic_energy": "Sn 52%, Ba 48%"}, {"frequency_cm-1": 88, "symmetry": "B1", "relative_intensity": null, "raman_active": true, "kinetic_energy": "Sn 93%"}, {"frequency_cm-1": 89, "symmetry": "B2", "relative_intensity": null, "raman_active": true, "kinetic_energy": "Ba 93%"}, {"frequency_cm-1": 92, "symmetry": "A2 (∥ c)", "relative_intensity": 100, "raman_active": false, "kinetic_energy": "Sn 61%, Ba 39%"}, {"frequency_cm-1": 99, "symmetry": "E (⊥ c)", "relative_intensity": 13, "raman_active": true, "kinetic_energy": "Sn 64%, Ba 36%"}, {"frequency_cm-1": 102, "symmetry": "A1", "relative_intensity": null, "raman_active": true, "kinetic_energy": "Ba 59%, Sn 41%"}, {"frequency_cm-1": 104, "symmetry": "B2", "relative_intensity": null, "raman_active": true, "kinetic_energy": "Sn 57%, Ba 43%"}, {"frequency_cm-1": 105, "symmetry": "E (⊥ c)", "relative_intensity": 49, "raman_active": true, "kinetic_energy": "Ba 59%, Sn 41%"}, {"frequency_cm-1": 108, "symmetry": "E (⊥ c)", "relative_intensity": 61, "raman_active": true, "kinetic_energy": "Ba 55%, Sn 45%"}, {"frequency_cm-1": 108, "symmetry": "A2 (∥ c)", "relative_intensity": 1, "raman_active": false, "kinetic_energy": "Ba 55%, Sn 45%"}, {"frequency_cm-1": 109, "symmetry": "B1", "relative_intensity": null, "raman_active": true, "kinetic_energy": "Ba 66%, Sn 34%"}, {"frequency_cm-1": 140, "symmetry": "B2", "relative_intensity": null, "raman_active": true, "kinetic_energy": "Sn 91%"}, {"frequency_cm-1": 142, "symmetry": "E (⊥ c)", "relative_intensity": 2, "raman_active": true, "kinetic_energy": "Sn 89%"}, {"frequency_cm-1": 143, "symmetry": "A1", "relative_intensity": null, "raman_active": true, "kinetic_energy": "Sn 93%"}]}, "ground_state": {"method": "r²SCAN", "program": "dft", "energy_above_hull_meV_per_atom": 0, "magnetic_order": "none"}, "notes_on_the_results": {"notes": ["The second strongest line, at 77 cm⁻¹, is 95% as strong as the strongest, so a small error could make them change places.", "The Born charges, as means over directions and each element's atoms, are 1.97 for Ba and −2.96 for Sn. A line's dipole needn't follow from the mean Born charges, since their principal values run from 1.21 to 2.70 for Ba and from −3.51 to −2.40 for Sn.", "The remaining notes are on the crystal's structure and ground state.", "At its size, the gap in r²SCAN is typically 20 to 40% too narrow, by our tests, and can be under half the real one."]}, "run_times": {"this_property": ["r²SCAN DFPT Γ-point phonons, permittivity and Born charges with their ground state (20 atoms, 50 k-points, further k-points of its own for the field's response): 5.9 min on 16 vCPUs (AMD EPYC)."]}}